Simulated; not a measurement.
{"fragment": "cyclo[C(C(C)(CH))CHCHC(CH2)CHCH]", "formula": "C10H7", "face": "Ru(0001)", "about": "Part of a network of reactions for the thermal atomic layer deposition of Ru on itself. The slab was cut from the crystal at rev-vdW-DF2's lattice (a = 2.711, c = 4.276 Å), and is 6.4 Å thick, with its lowest 50% of atoms held. In rev-vdW-DF2's tests of this slab with Cl, CO and an adatom, a finer k-mesh than the energies' moved an energy of adsorption by up to 0.01 eV (0.5%), a wider cell (where the site was the same) by 0.01 eV (0.6%), and more held layers by 0.07 eV (3.3%), where the percentages are of those energies' mean size.", "method": "Plane-wave PAW DFT. rev-vdW-DF2 made the structures and vibrations, from starts that learned potentials proposed, and r²SCAN+rVV10, optB88-vdW and RPBE are single points on those structures. optB88-vdW is close kin to rev-vdW-DF2, so their agreement shows little, and RPBE has no dispersion, so it binds large fragments too weakly. A star marks what is adsorbed. Each fragment is alone in its cell on a clean face, where a film that grows is crowded and rough. Energies are electronic, with no zero-point energy unless they say so. The slab is Ru100, with its lowest 50 atoms held, in a cell of 1.59 nm² by 22.5 Å, with a dipole correction. Its k-mesh is 2×2 shifted for structures and 3×3 shifted for energies, which are extrapolated from a Gaussian smearing of 0.2 eV. Each energy had a search for lower electronic states. rev-vdW-DF2's also tested for a magnet, and the other methods have spin only where it found one. Free molecules and solids were relaxed in rev-vdW-DF2 too, in cells and meshes of their own, and each method has one cutoff for them and the slab. Atoms count as bonded within 1.22 times the sum of their covalent radii plus 0.1 Å, and hollows of different stacking aren't told apart. Wavenumbers are with the slab held still, so by the reduced mass the stretch of a bond to one of its atoms is too low, by up to about half where that atom is much the lighter.", "search": "The learned potential PET-MAD relaxed 112 starts, which were made by docking it at random sites. It then tried 96 changes to the lowest. Another learned potential relaxed 144 more starts. DFT relaxed 3 of the proposed structures.", "known_errors": ["Against 9 binding energies of H, O and small molecules on Ru, Rh and Ir, derived from measurements, the mean absolute error was 0.33 eV (29% of the mean size) in rev-vdW-DF2, 0.49 (43%) in r²SCAN+rVV10, 0.33 (29%) in optB88-vdW and 0.29 (25%) in RPBE. In rev-vdW-DF2, all of them were too strong. RPBE's error is mostly that of NH₃ and two alkanes, which it binds too weakly or not at all. In rev-vdW-DF2, 7 differences between them of over 0.2 eV (0.61 on average) were 25% off, and 100% had the right sign. So rev-vdW-DF2 missed our pass mark (0.2 eV and 25%, with differences under 50% off and 85% right in sign). Trends between faces are barely tested. No measured case had a halogen, a precursor or a large ligand, or was on Mo or a compound.", "A random 75 early fragments were searched again, about three times as hard and from another seed. In rev-vdW-DF2 that found a state over 0.1 eV lower (3% of a mean formation energy) in 6 of them, by at most 0.8 eV. The larger ones among them had had about 50 to 65 starts on PET-MAD, where later ones have 112."], "first_starts_that_became_something_else_on_PET-MAD": {"cyclo[C(CCHC)CHCHC(CH2)CHCH]*": 5, "cyclo[C(C(C)(CH))CCHC(CH2)CHCH]* + H*": 4, "cyclo[C(CCCH)CHCHC(CH2)CHCH]*": 2, "cyclo[C(C(C)(CH))CHCC(CH2)CHCH]* + H*": 2, "others": 8}, "formation_energy_eV": {"reaction": "10 CH4(g) → cyclo[C(C(C)(CH))CHCHC(CH2)CHCH]* + 16.5 H2(g)", "rev-vdW-DF2": 8.5, "r²SCAN+rVV10": 9.55, "optB88-vdW": 8.83, "RPBE": 12.48, "range": "3.98 eV, 40% of their mean size (1.05 eV without RPBE)", "signs": "agree"}, "in_rev-vdW-DF2": {"bonded": "C to 3 Ru; C to 1 Ru (×8); C to 2 Ru", "bonds_to_the_slab_Å": {"C1–Ru(s)": [1.99, 2.03, 2.12], "C2–Ru(s)": [2.07], "C3–Ru(s)": [2.05, 2.24], "C5–Ru(s)": [2.5], "C6–Ru(s)": [2.21], "C8–Ru(s)": [2.3], "C10–Ru(s)": [2.2], "C11–Ru(s)": [2.24], "C14–Ru(s)": [2.3], "C16–Ru(s)": [2.21]}, "own_bonds_Å": {"C1–C2": 1.48, "C2–C3": 1.48, "C2–C5": 1.47, "C5–C6": 1.45, "C6–C8": 1.43, "C8–C10": 1.46, "C10–C11": 1.43, "C10–C14": 1.46, "C5–C16": 1.46, "C14–C16": 1.43}, "bader_charge_e": -1.26, "bader_charges_e": {"C1": -0.49, "C2": -0.08, "C3": -0.35, "C5": -0.04, "C6": -0.1, "C8": -0.1, "C10": -0.07, "C11": -0.15, "C14": -0.1, "C16": -0.1}, "work_function_eV": {"clean": 5.29, "with_it": 4.61}, "d_band_centre_of_the_bonded_atoms_when_clean_eV": -1.46, "largest_move_of_a_slab_atom_Å": 0.14, "wavenumbers_cm-1": "98 137 185 274 288 312 319 344 371 407 447 467 496 529 580 598 615 622 647 703 709 728 754 774 794 831 857 900 942 952 966 1051 1061 1118 1133 1198 1224 1242 1295 1356 1381 1390 1413 1456 2815 2992 3014 3040 3067 3077 3086", "poses_and_their_eV_above_it_on_the_structures_mesh": [["C to 3 Ru; C to 1 Ru (×8); C to 2 Ru", 0.0], ["C to 3 Ru; C to 1 Ru (×8); C to 2 Ru", 0.03], ["C to 3 Ru (×2); C to 1 Ru (×7)", 0.2]], "structure_Å": "C1 0.00 0.00 1.26; C2 -0.14 1.29 1.96; C3 -1.38 2.03 1.60; H4 -1.54 2.98 2.15; C5 1.09 2.06 2.17; C6 2.37 1.39 2.26; H7 2.39 0.35 2.59; C8 3.59 2.13 2.19; H9 4.52 1.63 2.50; C10 3.60 3.59 2.18; C11 4.82 4.33 2.20; H12 4.78 5.38 2.52; H13 5.73 3.81 2.51; C14 2.30 4.26 2.22; H15 2.29 5.30 2.56; C16 1.08 3.52 2.26; H17 0.19 4.02 2.64; Ru(s) -1.38 -0.81 0.07; Ru(s) 1.46 -0.80 0.09; Ru(s) 0.06 1.65 -0.08; Ru(s) -2.69 1.57 0.10; Ru(s) 2.83 1.56 0.10; Ru(s) 4.18 3.98 0.08; Ru(s) 1.39 4.02 0.12"}, "run_times": ["a search for a fragment's poses with the learned potential PET-MAD (117 atoms): 842 s on 16 vCPUs (AMD EPYC).", "relaxations with a learned potential, and not DFT (117 atoms): 30 s on one shared H100.", "rev-vdW-DF2 relaxation of a slab, 4 runs (100 to 117 atoms): 82 to 312 s each on 16 vCPUs (AMD EPYC).", "rev-vdW-DF2 single point on a slab, with a search for lower electronic states, 3 runs (100 to 117 atoms): 38 to 1,030 s each on 16 vCPUs (AMD EPYC).", "r²SCAN+rVV10 single point on a slab, with a search for lower electronic states, 2 runs (100 to 117 atoms): 295 to 393 s each on 16 vCPUs (AMD EPYC).", "optB88-vdW single point on a slab, with a search for lower electronic states, 2 runs (100 to 117 atoms): 97 to 139 s each on 16 vCPUs (AMD EPYC).", "RPBE single point on a slab, with a search for lower electronic states, 2 runs (100 to 117 atoms): 71 to 131 s each on 16 vCPUs (AMD EPYC).", "rev-vdW-DF2 force constants of an adsorbate by finite differences in the DFT code, 3 runs (117 atoms): 1,271 to 1,559 s each on 16 vCPUs (AMD EPYC)."]}